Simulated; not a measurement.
{"formula": "LaMnZr2N4", "space_group": "Cmcm", "property": "altermagnetism and spin splitting", "method": {"name": "r²SCAN", "program": "dft", "known_error": "Its classing of a given order agreed with a second analysis for all 137 antiferromagnets in our tests, so it is as sure as the calculated order and structure."}, "notes": ["The remaining notes are on the crystal's structure and ground state.", "r²SCAN can give a metal moments that are too large, or that the real one lacks, and can choose the wrong order."], "caution": "The crystal's structure or ground state is in some doubt; see the notes after the results.", "values": {"is_altermagnet": false, "largest_spin_moment_within_a_sphere_μB": 2.92}, "structure": {"cell": {"a": 3.311, "b": 11.245, "c": 11.273}, "sites": [["La", "4c", 0, 0.1017, 0.25], ["Mn", "4c", 0, 0.8349, 0.25], ["Zr", "8f", 0, 0.3693, 0.0465], ["N", "4a", 0, 0, 0], ["N", "4c", 0, 0.4325, 0.25], ["N", "8f", 0, 0.2675, 0.6116]], "relaxed_in": "r²SCAN", "starting_structure": "a calculated one from the Alexandria database"}, "ground_state": {"method": "r²SCAN", "program": "dft", "energy_above_hull_meV_per_atom": 24, "magnetic_order": "antiferromagnetic"}, "notes_on_the_results": {"notes": ["In the calculated order, spins are opposed in all of the Mn–Mn pairs at 3.31 Å. The real crystal's pattern can be another.", "It isn't an altermagnet, since a translation takes one spin's atoms to the other's, which makes the two spins' bands the same at every k-point. None of the orders that were searched is one.", "The remaining notes are on the crystal's structure and ground state.", "In its magnetic order, a distortion shifts atoms by up to 0.02 Å, which is averaged out in the structure that is given."]}}